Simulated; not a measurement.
{"formula": "Er5(BO3)2F9", "space_group": "C2/c", "property": "orbital make-up of the electronic states", "method": {"name": "r²SCAN, with Löwdin's projections of the states", "program": "our DFT code", "known_error": "In our tests on 61 crystals, our DFT code and VASP agreed within 0.05 eV on a centre and 1 point on a share nine times in ten, but another choice of orbitals often changes a share by 10 to 60% of itself, and typically moves a centre by 0.1 eV, or by 0.3 for an early metal's d and 0.7 for a metal's p."}, "notes": ["Our DFT code projects the states on free atoms' orbitals, made orthogonal by Löwdin's method, and our own script averages over energy, so counts and shares are approximate.", "A shell's centre is the mean energy of the middle 80% of its filled states, over all its element's atoms, and its marks are the means around their 10% and 90% points. Its count includes its share of the bonds, so a formally empty shell has one too.", "What a shell has below the lowest energy that is counted, as in the 2s bands of N, O and F, is left out, so its count can be short.", "Energies are from the valence-band top, and states are counted down to −12 eV. A shell may have gaps between its marks, so its centre is a mean and needn't be a level. Weight in a distant band can pull a mark far out, and the centre too.", "The shares of the highest filled and the lowest empty state are means over any states that are degenerate with them. Those within 0.3 eV can differ, since a flatter band nearby can outweigh that state.", "The rest of the states lies in shells that aren't named, such as most elements' outer s, or in no orbital, as between the atoms. At the lowest empty state it is so large that the named shells are a poor description. Most metals' empty p shells aren't projected on, so their neighbours' counts and shares take in part of that weight.", "The d shell of Er is wide enough to take in part of the neighbours' states, so its weight in the filled states can be too high.", "The remaining notes are on the crystal's structure and ground state.", "Er is calculated as trivalent, with its 4f electrons held in the core, so their moment and levels are left out. Its PAW file is pslibrary's, regenerated with an added f projector that was set by agreement with VASP.", "The gap in r²SCAN is usually too narrow, but the 4f levels that are left out, above all Pr's and Tb's, can really lie inside a wide gap, and make the real one narrower still."], "values": {"filled_shells": {"Er 5d": {"electrons_per_atom": 1.0, "centre_eV": -3.49, "lower_mark_eV": -5.2, "upper_mark_eV": -1.1}, "B 2p": {"electrons_per_atom": 1.0, "centre_eV": -4.24, "lower_mark_eV": -5.1, "upper_mark_eV": -2.4}, "O 2p": {"electrons_per_atom": 4.9, "centre_eV": -2.3, "lower_mark_eV": -5.2, "upper_mark_eV": -0.4}, "F 2p": {"electrons_per_atom": 5.6, "centre_eV": -3.06, "lower_mark_eV": -4.5, "upper_mark_eV": -1.8}}, "shares_within_0.3_eV_of_the_valence_band_top_percent": {"O 2p": 88, "F 2p": 6, "Er 5d": 4, "the rest": 1}, "shares_within_0.3_eV_of_the_conduction_band_bottom_percent": {"Er 5d": 61, "F 2p": 4, "B 2p": 2, "O 2p": 1, "the rest": 32}, "shares_of_the_highest_filled_state_percent": {"O 2p": 90, "F 2p": 4, "Er 5d": 4, "the rest": 1}, "shares_of_the_lowest_empty_state_percent": {"Er 5d": 45, "F 2p": 3, "B 2p": 2, "O 2p": 1, "the rest": 49}}, "structure": {"cell": {"a": 20.184, "b": 5.994, "c": 8.162, "beta": 100.21}, "sites": [["Er", "4e", 0, 0.1097, 0.25], ["Er", "8f", 0.1098, 0.389, 0.906], ["Er", "8f", 0.1939, 0.1217, 0.3194], ["B", "8f", 0.1114, 0.0964, 0.5626], ["O", "8f", 0.0909, 0.2404, 0.4342], ["O", "8f", 0.0927, 0.1036, 0.7166], ["O", "8f", 0.1594, 0.0603, 0.0391], ["F", "4e", 0, 0.4864, 0.25], ["F", "8f", 0.0314, 0.182, 0.9859], ["F", "8f", 0.1321, 0.4267, 0.1852], ["F", "8f", 0.2108, 0.4251, 0.4812], ["F", "8f", 0.2251, 0.2213, 0.7869]], "relaxed_in": "r²SCAN", "starting_structure": "a calculated one from the Materials Project"}, "ground_state": {"method": "r²SCAN", "program": "our DFT code", "energy_above_hull_meV_per_atom": 15, "magnetic_order_without_4f_moments": "none"}, "run_times": {"this_property": ["Our DFT code, r²SCAN single point with density of states (44 atoms, 75 k-points, 700-point k-mesh for the density of states): 2.9 min on 16 vCPUs (AMD EPYC)."]}}